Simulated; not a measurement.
{"formula": "La2Ni4CuP3", "space_group": "P-4m2", "property": "plasma frequency and Fermi velocity", "method": {"name": "r²SCAN", "program": "The DFT code and BoltzTraP2 26.3.1", "known_error": "In our tests on 28 metals, its plasma frequencies missed the measured ones by 13% in the median and were mostly too high, most of all in the magnets Fe and FeSn, at 1.7 and 2.6 times the measured."}, "notes": ["BoltzTraP2 interpolated the bands from 324 irreducible k-points. The sums over the Fermi surface are at 300 K, without spin–orbit coupling. The plasma frequency is Drude's, unscreened. All electrons are taken to have one mean free path λ, which isn't calculated. Correlations that make electrons heavier are left out."], "structure": {"cell": {"a": 4.057, "c": 9.333}, "sites": [["La", "2g", 0, 0.5, 0.2481], ["Ni", "1a", 0, 0, 0], ["Ni", "1b", 0.5, 0.5, 0], ["Ni", "2g", 0, 0.5, 0.6226], ["Cu", "1c", 0.5, 0.5, 0.5], ["P", "1d", 0, 0, 0.5], ["P", "2g", 0, 0.5, 0.8726]], "relaxed_in": "r²SCAN", "starting_structure": "a calculated one from the Alexandria database"}, "values": {"plasma_frequency_eV": 3.17, "rms_fermi_velocity_1e5_m_per_s": 3.57, "resistivity_times_mean_free_path_1e-16_ohm_m2": 18.6, "lowest_plasma_frequency_eV": 1.69, "highest_plasma_frequency_eV": 3.7, "resistivity_times_mean_free_path_along_best_axis_1e-16_ohm_m2": 13.8, "resistivity_times_mean_free_path_along_worst_axis_1e-16_ohm_m2": 60.3}, "ground_state": {"method": "r²SCAN", "program": "dft", "energy_above_hull_meV_per_atom": 51, "magnetic_order": "none"}, "notes_on_the_results": {"notes": ["The plasma frequency is 3.70 eV in the ab plane and 1.69 along c, with a root mean square of 3.17. On their own k-mesh, these sums have 0.46 states per eV and atom at the Fermi level.", "The resistivity times λ is 13.8 × 10⁻¹⁶ Ω m² in the ab plane and 60.3 along c, with a harmonic mean of 18.6."]}, "run_times": {"this_property": ["r²SCAN single point with band energies (10 atoms, 294 k-points, bands at 60 k-points): 25 s on 4 vCPUs (AMD EPYC).", "r²SCAN single point with band energies, 4 runs (10 atoms, 294 k-points): from 12 s (bands at 135 k-points) to 21 s (bands at 320 k-points) on 16 vCPUs (AMD EPYC), summing to 70 s.", "BoltzTraP2, band interpolation and Boltzmann transport, 3 runs (10 atoms, 6 bands): from 3 s (60 irreducible k-points) to 4 s (324 irreducible k-points) on 4 vCPUs (AMD EPYC), summing to 10 s.", "Together these used 21 vCPU-minutes."]}}